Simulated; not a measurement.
{"formula": "C5H4O3N2", "space_group": "Cmc2_1", "property": "band gap", "method": {"name": "HSE06, without phonons or spin–orbit coupling, but for the values that name the coupling", "program": "dft", "known_error": "In our tests on crystals of molecules or rare-gas atoms, HSE06's gap was 2 to 4.6 eV narrower than our G₀W₀'s and 3.8 narrower than one measured band gap, though 0.3 above one edge of absorption."}, "notes": ["Coordinates of k are in the reciprocal axes of the conventional cell."], "values": {"band_gap_eV": 4.08, "gap_type": "indirect", "valence_top_at": "zone-boundary point k = (0, 1, 0)", "conduction_bottom_at": "Γ", "least_direct_gap_eV": 4.54, "least_direct_gap_at": "Γ", "band_gap_with_spin_orbit_eV": 4.08}, "structure": {"cell": {"a": 5.944, "b": 6.685, "c": 12.71}, "sites": [["C", "4a", 0, 0.0682, 0], ["C", "4a", 0, 0.1122, 0.1864], ["C", "4a", 0, 0.3178, 0.1784], ["C", "4a", 0, 0.4073, 0.0742], ["C", "4a", 0, 0.432, 0.2747], ["H", "4a", 0, 0.039, 0.2627], ["H", "4a", 0, 0.1607, 0.6086], ["H", "4a", 0, 0.3248, 0.9156], ["H", "4a", 0, 0.3413, 0.3472], ["O", "4a", 0, 0.0408, 0.4234], ["O", "4a", 0, 0.3837, 0.7804], ["O", "4a", 0, 0.4127, 0.5537], ["N", "4a", 0, 0.0069, 0.6022], ["N", "4a", 0, 0.2718, 0.9924]], "relaxed_in": "r²SCAN+rVV10", "starting_structure": "a measured one from the Crystallography Open Database"}, "ground_state": {"method": "r²SCAN+rVV10", "program": "dft", "energy_above_hull_meV_per_atom": 159, "band_gap_eV": 3.17, "magnetic_order": "none"}, "notes_on_the_results": {"notes": ["Spin–orbit coupling doesn't change the gap in r²SCAN on this structure, and so is taken not to change HSE06's.", "The remaining notes are on the crystal's structure and ground state.", "Its volume ends 7% smaller than in the measured structure from which it began. The calculation leaves out thermal and zero-point expansion."]}, "run_times": {"this_property": ["HSE06 single point with band energies (28 atoms, 30 k-points, bands at 4 k-points): 21 s on 16 vCPUs (AMD EPYC).", "r²SCAN single point (28 atoms, 48 k-points): 16 s on 4 vCPUs (Intel Xeon).", "r²SCAN single point (28 atoms, 216 k-points): 9 s on 16 vCPUs (AMD EPYC).", "r²SCAN single point with band energies, 2 runs (28 atoms, 48 k-points): 7 s (bands at 26 k-points) and 10 s (bands at 69 k-points) on 16 vCPUs (AMD EPYC).", "r²SCAN single point with band energies (28 atoms, 48 k-points, bands at 17 k-points): 18 s on 4 vCPUs (AMD EPYC).", "r²SCAN+SOC single point with band energies (28 atoms, 48 k-points, with a search for the band edges over many further k-points): 41 s on 16 vCPUs (AMD EPYC).", "Together these used 26 vCPU-minutes.", "Of these, the runs added for a study of the band edges with spin–orbit coupling (methods run: r²SCAN, r²SCAN+SOC) used 20 vCPU-minutes.", "A calculation may also rest on runs that weren't added for it."]}}